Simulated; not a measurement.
{"formula": "BaCeCuS4", "space_group": "P2_1/m", "property": "optical response and colour of a metal", "method": {"name": "r²SCAN", "program": "dft", "known_error": "In our tests on 21 metals, its reflectance near 633 nm missed the measured one by 4 percentage points in the median, but by 19 to 28 in copper, TiN and AuAl₂, and in an earlier test by 38 in VN."}, "notes": ["The spectrum is that of independent particles, without local fields or spin–orbit coupling. The free electrons' damping isn't calculated, but taken as 0.1 eV. The transitions between bands are smeared by 0.1 eV, and their lifetimes, which would smooth peaks and dips, are left out.", "A reflectance is a flat surface's at normal incidence, and the colour is that of its mirror reflection in daylight. They and ε are means over polarisations. The film is free-standing and has that mean ε, and the sunlight is AM1.5G. The sphere is far smaller than the wavelength, and a value for a range is a mean over photon energy. The dip is the lowest clear local minimum from 390 to 750 nm, and its place is only rough.", "The lowest plasmon is taken as the first energy at which ε₁ rises through zero with an ε₂ under 2, or under 5 if that zero is sharp. The strongest peak of energy loss can lie far higher. Over 8 eV ε₁ often grazes zero, so the plasmon can be many eV wide, and another zero could have counted. Its energy hasn't been tested against measurement.", "The remaining notes are on the crystal's structure and ground state.", "r²SCAN leaves the 4f electron of trivalent Ce at the Fermi level, which can make an insulator a metal. A partly filled 4f shell has several states in r²SCAN, and a calculation can end in one that is up to 0.1 eV per atom above the lowest."], "structure": {"cell": {"a": 6.759, "b": 5.752, "c": 8.657, "beta": 107.29}, "sites": [["Ba", "2e", 0.2392, 0.25, 0.4388], ["Ce", "2e", 0.2349, 0.25, 0.9393], ["Cu", "2e", 0.7382, 0.25, 0.8211], ["S", "2e", 0.9245, 0.25, 0.0843], ["S", "2e", 0.9353, 0.25, 0.649], ["S", "4f", 0.4846, 0.5159, 0.7806]], "relaxed_in": "r²SCAN", "starting_structure": "a calculated one from the Alexandria database"}, "values": {"unscreened_plasma_energy_of_free_electrons_eV": 2.07, "least_unscreened_plasma_energy_over_polarisations_eV": 0.07, "polarisation_of_plasmon_and_onset": "in the direction in which the crystal conducts best", "lowest_plasmon_eV": 13.83, "interband_onset_eV": null, "reflectance_percent": {"450 nm": 21, "550 nm": 26, "633 nm": 32, "650 nm": 32}, "permittivity_at_633_nm": {"ε1": 1.7, "ε2": 4.9}, "dip_in_reflectance": {"wavelength_nm": 400, "reflectance_percent": 17}, "interband_ε2": {"0.5 eV": 8.2, "0.75 eV": 16, "1 eV": 10, "1.25 eV": 9.2, "1.5 eV": 9.0, "2 eV": 4.6, "3 eV": 2.2, "5 eV": 5.7}, "colour_CIELAB": {"L*": 59, "a*": 4, "b*": 12, "C*": 13}, "sunlight_absorbed_by_an_opaque_piece_percent": 65, "daylight_through_a_10_nm_film_percent": 69, "width_of_hyperbolic_range_eV": 0.12, "absorption_of_a_small_sphere_in_water_um2_per_um3": {"400 to 700 nm": 19, "700 to 1350 nm": 7.2}, "mean_interband_ε2_from_800_to_2500_nm": 11}, "ground_state": {"method": "r²SCAN", "program": "dft", "energy_above_hull_meV_per_atom": 30, "magnetic_order": "none"}, "notes_on_the_results": {"notes": ["The free electrons' plasma energy is 2.07 eV (3.6 along b, 0.1 at 18° from a and 0.1 at 35° from c). The plasmon is given for light polarised in the direction in which the crystal conducts best. That polarisation's ε₁ first rises through zero at 0.61 eV, but with an ε₂ of 35 that is too damped to count as a plasmon. The lowest zero that is sharp, or has little loss, is the plasmon at 13.83 eV.", "Up to 8 eV, the mean ε₂ of the transitions between bands has local peaks of 17 at 0.8 eV and 7.9 at 5.8 eV. For light polarised in the direction in which the crystal conducts best, the ε₂ of the transitions between bands is already over 1 at 0.3 eV, the lowest energy that is looked at, so no onset is given. A clear window, in which it stays under 1 just above the plasmon, is looked for only where the plasmon lies under 5 eV.", "At 633 nm, by axis, ε is −3.5 + 6.3i along b, 3.0 + 5.3i nearly perpendicular to the bc plane and 5.5 + 3.0i at 3° from c. Depending on the polarisation, the reflectance runs from 20 to 50%, a contrast of 31 points by the unrounded values.", "Between 0.5 and 5 eV, a small sphere of it in water absorbs with its most prominent peak at 2.20 eV, where its cross-section for each volume is 24 μm² per μm³ and ε is −2.4 + 4.4i for the polarisation that absorbs most. The sphere's plasmon needs ε₁ near −3.5 and a small ε₂.", "From 0.3 eV, the lowest energy that is looked at, to 0.42 eV the crystal is hyperbolic: ε₁ is negative for one polarisation and positive for another, and in both larger in size than ε₂. The loss matters least at 0.30 eV, where ε is −93 + 60i along b and 9.2 + 0.20i perpendicular to the ab plane. Its upper end is set by the negative ε₁, and just beyond it ε is −34 + 34i along b.", "Correlation, which makes the electrons of a narrow f band heavier, is left out, so the real plasma energies are probably lower. Its free electrons move almost only along one direction. Such a metal often opens a gap by a Peierls distortion, which needs a larger cell or less symmetry than the relaxation allows. r²SCAN misplaces the f levels of Ce, so the transitions from or to them are unreliable."]}, "run_times": {"this_property": ["r²SCAN single point with independent-particle optics (14 atoms, 200 k-points, 100-point k-mesh for the optics, 190 bands, k·p interpolation between the k-points): 1.7 min on 16 vCPUs (Intel Xeon)."]}}